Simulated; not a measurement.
{"formula": "CdSnP2", "space_group": "I-42d", "property": "point defect", "of": {"defect": "Cd vacancy"}, "method": {"name": "HSE06 supercell at one k-point, with the atoms held where r²SCAN+rVV10 left them after a search in PBEsol, and corrected for its size", "program": "VASP 6.6.1, with our DFT code for the band gap and the permittivities, and pydefect 0.10.1 for the correction", "known_error": "This sort of defect wasn't checked systematically, but donors' levels deeper than 0.1 eV were 0.3 eV from measured ones on average, and anion vacancies' 0.5 eV."}, "notes": ["Charges from +2 to −2 were calculated, in a supercell of 48 atoms whose images lie 11.0 Å apart. There, at one mean-value k-point, away from Γ, VASP relaxed 24 defect structures with PBEsol, and then, with r²SCAN+rVV10, the best at each charge that the defect held. A relaxation stops, often at its first step in the second functional, once it is predicted to gain under 4 meV more in the first or 8 meV in the second, and that gain is counted. One that runs out of steps may have up to 50 meV left. The size correction (after Kumagai and Oba) uses a static permittivity of 13.2 to 13.4 by axis.", "At a charge of 0 or above, the vacancy's holes can bond the anions around it in many ways. So further starting structures brought those anions together, or moved one towards the empty site. The most promising new structures, if any, were also relaxed in r²SCAN+rVV10, and count where it finds them clearly lower. A still lower one isn't ruled out."], "caution": "Some of these results are doubtful; see the notes after them.", "values": {"host_band_gap_eV": 1.2, "stable_charges": [2, 1, -2], "further_charges_may_be_stable": true, "transition_levels": [{"charges": "+2/+1", "above_valence_band_eV": 0.37, "below_conduction_band_eV": 0.83}, {"charges": "+1/-2", "above_valence_band_eV": 0.53, "below_conduction_band_eV": 0.67}]}, "structure": {"cell": {"a": 5.91, "c": 11.553}, "sites": [["Cd", "4a", 0, 0, 0], ["Sn", "4b", 0, 0, 0.5], ["P", "8d", 0.2571, 0.25, 0.125]], "relaxed_in": "r²SCAN+rVV10", "starting_structure": "a calculated one from the Materials Project"}, "ground_state": {"method": "r²SCAN+rVV10", "program": "our DFT code", "energy_above_hull_meV_per_atom": 0, "magnetic_order": "none"}, "notes_on_the_results": {"notes": ["VASP then ran HSE06 on five of the defect's structures and on the perfect cell, with the atoms held. Those are the states that were stable in r²SCAN or might become so, and the hybrid hasn't tested any other charge. The valence-band top is the perfect cell's highest level, moved by r²SCAN's step from its k-point to the true top, and the gap of 1.2 eV is HSE06's by our DFT code. These values leave out spin–orbit coupling, which hardly changes the ground state's gap.", "As the Fermi level rises through the gap, the defect's charge goes from +2 to +1, then −2. (+2/+1) lies 0.37 eV above the valence-band top and 0.83 eV below the conduction-band bottom. (+1/−2) lies 0.53 eV above the valence-band top and 0.67 eV below the conduction-band bottom. It takes more than one electron at once (negative U), and there the charge 0 lies 0.06 eV higher and −1 lies 0.41 eV higher by a hydrogen-like estimate.", "Counting from the valence-band top, the study from r²SCAN+rVV10's energies, in the same gap, has (+2/+1) at 0.29 eV; (+1/−2) at 0.48 eV.", "At a charge of −2, its 4 nearest P (at first 2.56 Å away) move about 0.3 Å inwards. At a charge of +1, with one unpaired electron and 47% of the atoms' spin on two Sn, one P atom nearby moves 2.6 Å, into the empty site, and then has 3 P at 2.27 to 2.33 Å. At a charge of +2, one P atom nearby moves 2.6 Å, into the empty site, and then has 3 P at 2.27 to 2.33 Å.", "At a charge of +1 and +2 it has in effect become P on Cd's site beside a vacancy of P. No barrier to that change was calculated, so a plain vacancy may persist, with other levels. Only the nearest neighbours are listed, so longer bonds may be left out.", "The study in r²SCAN has these doubts, which the hybrid hasn't tested. With the Fermi level at the valence-band top, Sn on Cd's site and a distant vacancy of Sn together cost 0.9 eV less, so there this vacancy may turn into such a pair.", "The remaining notes are on the crystal's structure and ground state.", "At its size, the gap in r²SCAN+rVV10 is typically 20 to 40% too narrow, by our tests, and can be under half the real one."]}, "run_times": {"this_property": ["Our DFT code, r²SCAN single point, 2 runs (8 atoms): 8 s (75 k-points) and 13 s (200 k-points) on 4 vCPUs (AMD EPYC).", "Our DFT code, r²SCAN single point with band energies, 3 runs (8 atoms): from 8 s (5×5×5 k-mesh, bands at 4 k-points) to 20 s (147 k-points, bands at 70 k-points) on 4 vCPUs (AMD EPYC), summing to 37 s.", "Our DFT code, HSE06 single point (8 atoms, 75 k-points): 27 s on 16 vCPUs (AMD EPYC).", "Our DFT code, r²SCAN DFPT Γ-point phonons, permittivity and Born charges with their ground state (8 atoms, 147 k-points, further k-points of its own for the field's response): 46 s on 16 vCPUs (AMD EPYC).", "pydefect, finite-size charge corrections, 27 runs: 2 to 3 s each on 4 vCPUs (AMD EPYC), summing to 62 s.", "Its runs, timed or not, include those on the perfect crystal, and the semilocal search for the defect's structures."]}}